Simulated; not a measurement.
{"formula": "Tl2CeBr5", "space_group": "Pnma", "property": "magnetic ground state among collinear orders", "method": {"name": "r²SCAN+U (U = 1 eV on Ce)", "program": "dft", "known_error": "On oxides and halides of Ce and uranium we have tested it on only two measured magnets, which are too few to give its error."}, "notes": ["The moments are spins alone, and a site's is that within a sphere whose radius is about 0.4 of its atom's shortest bond.", "The values with spin–orbit coupling rest on a further run, with no atom moved and the spins started along c. All the others leave it out. A small change in Ce's spin doesn't show that the coupling matters little.", "The electrons with a U may settle in several states, and this is the lowest that a search found in this cell. The moment on Ce is the spin alone, without the orbital moment, which opposes the spin and is usually larger.", "In our tests on UO₂, CeO₂ and CeF₃, the gap in r²SCAN+U was about 1 to 3 eV too narrow (against the measured gaps in Chen and Kaltsoyannis, J. Phys. Chem. C 126, 11426, 2022; Lukens et al., Chemical Science, 2023; and Itoh et al., Journal of Luminescence, 2009)."], "caution": "Some of these results are doubtful; see the notes after them.", "values": {"magnetic_order": "ferromagnetic", "kind_of_order_is_decided_in_this_method": false, "net_moment_μB_per_formula_unit": 1.0, "magnetisation_T": 0.044, "site_moments_μB": {"Ce": 1.0}, "with_spin_orbit": {"sizes_of_spin_moments_μB": {"Ce": 0.99}, "net_spin_moment_μB_per_formula_unit": 0.99}, "without_it_on_the_same_k_points": {"sizes_of_spin_moments_μB": {"Ce": 1.0}, "net_spin_moment_μB_per_formula_unit": 1.0}}, "structure": {"cell": {"a": 13.401, "b": 9.298, "c": 8.525}, "sites": [["Tl", "8d", 0.1704, 0.0071, 0.0609], ["Ce", "4c", 0.0057, 0.25, 0.5749], ["Br", "4c", 0.0052, 0.25, 0.9298], ["Br", "4c", 0.1876, 0.25, 0.381], ["Br", "4c", 0.2912, 0.25, 0.8412], ["Br", "8d", 0.0746, 0.5453, 0.6723]], "relaxed_in": "r²SCAN+U (U = 1 eV on Ce)", "starting_structure": "a calculated one from the Alexandria database"}, "ground_state": {"method": "r²SCAN+U", "program": "dft", "energy_above_hull_meV_per_atom": 0}, "notes_on_the_results": {"notes": ["The lowest orders that were compared lie within 1 meV per magnetic atom of each other, so in this method the crystal would order only below about 10 K, if at all, unless other pairs of spins couple more strongly.", "The magnetic order is undecided, since the lowest states are too close to rank with confidence. One of them has opposed spins and no net moment, and the values are for another.", "This is the lowest state found from ten collinear starts. The gap depends on the order: in r²SCAN+U and on the same k-points, another state, with opposed spins and no net moment, has a gap that is 0.07 eV wider."]}}